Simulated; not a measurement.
{"formula": "CrSn2F6", "space_group": "P-1", "property": "infrared spectrum", "method": {"name": "r²SCAN+U+rVV10 (U = 1 eV on Cr), from the harmonic vibrations at Γ and the Born charges, with those charges from Berry phases, and with the electronic permittivity in HSE06", "program": "dft", "known_error": "In our tests of r²SCAN on 200 measured infrared and Raman lines of 41 crystals, half of the frequencies were within 1.6% and nine in ten within 7%, soft ones worst, but no intensity was compared with a measurement; none of those tests was on a magnet."}, "notes": ["In our tests HSE06's electronic permittivity was 5% below the measured one in MnO, and 7 to 25% below PBEsol+U's in four oxides.", "By symmetry, the optical modes are 12Ag, seen in Raman spectra alone; and 12Au, seen in infrared spectra alone.", "Only a few kinds of bond are examined in naming a mode's motion, so it may also stretch others.", "The lines are at their harmonic, transverse frequencies. Stability away from Γ wasn't calculated. Intensities are areas, averaged over directions and for a mole of the formula as it's written. A relative one has the largest as 100, and is null where symmetry forbids the line. Only the main shares of the kinetic energy are given.", "The values leave out spin–orbit coupling.", "The remaining notes are on the crystal's structure and ground state.", "In our tests on five chlorides and bromides, the gap in r²SCAN with a U was up to 1.5 eV too narrow. We have tested no fluoride, whose gap may be several eV too narrow.", "r²SCAN+U+rVV10 can choose the wrong magnetic order, or give one to a crystal that really has none."], "caution": "The crystal's structure or ground state is in some doubt; see the notes after the results.", "values": {"infrared_active_lines": 12, "strongest_line_cm-1": 467, "its_intensity_km_per_mol": 573, "total_intensity_km_per_mol": 2939, "highest_polar_longitudinal_frequency_cm-1": 557, "lines": [{"frequency_cm-1": 65, "symmetry": "Ag", "relative_intensity": null, "raman_active": true, "kinetic_energy": "F 64%, Sn 36%"}, {"frequency_cm-1": 74, "symmetry": "Ag", "relative_intensity": null, "raman_active": true, "kinetic_energy": "Sn 52%, F 48%"}, {"frequency_cm-1": 88, "symmetry": "Au", "relative_intensity": 21, "raman_active": false, "kinetic_energy": "F 43%, Sn 31%, Cr 26%"}, {"frequency_cm-1": 111, "symmetry": "Au", "relative_intensity": 3, "raman_active": false, "kinetic_energy": "F 66%, Cr 21%"}, {"frequency_cm-1": 119, "symmetry": "Ag", "relative_intensity": null, "raman_active": true, "kinetic_energy": "F 52%, Sn 48%"}, {"frequency_cm-1": 139, "symmetry": "Au", "relative_intensity": 11, "raman_active": false, "kinetic_energy": "Cr 60%, F 32%"}, {"frequency_cm-1": 145, "symmetry": "Ag", "relative_intensity": null, "raman_active": true, "kinetic_energy": "Sn 62%, F 38%"}, {"frequency_cm-1": 165, "symmetry": "Ag", "relative_intensity": null, "raman_active": true, "kinetic_energy": "Sn 69%, F 31%"}, {"frequency_cm-1": 191, "symmetry": "Au", "relative_intensity": 32, "raman_active": false, "kinetic_energy": "F 91%"}, {"frequency_cm-1": 195, "symmetry": "Au", "relative_intensity": 50, "raman_active": false, "kinetic_energy": "F 70%, Cr 21%"}, {"frequency_cm-1": 207, "symmetry": "Ag", "relative_intensity": null, "raman_active": true, "kinetic_energy": "F 92%"}, {"frequency_cm-1": 217, "symmetry": "Au", "relative_intensity": 47, "raman_active": false, "kinetic_energy": "F 78%, Sn 19%"}, {"frequency_cm-1": 238, "symmetry": "Au", "relative_intensity": 30, "raman_active": false, "kinetic_energy": "F 66%, Sn 19%"}, {"frequency_cm-1": 269, "symmetry": "Ag", "relative_intensity": null, "raman_active": true, "kinetic_energy": "F 95%"}, {"frequency_cm-1": 276, "symmetry": "Au", "relative_intensity": 64, "raman_active": false, "kinetic_energy": "F 69%, Cr 24%"}, {"frequency_cm-1": 291, "symmetry": "Ag", "relative_intensity": null, "raman_active": true, "kinetic_energy": "F 91%"}, {"frequency_cm-1": 315, "symmetry": "Au", "relative_intensity": 47, "raman_active": false, "kinetic_energy": "F 83%"}, {"frequency_cm-1": 332, "symmetry": "Ag", "relative_intensity": null, "raman_active": true, "kinetic_energy": "F 95%"}, {"frequency_cm-1": 352, "symmetry": "Ag", "relative_intensity": null, "raman_active": true, "kinetic_energy": "F 98%"}, {"frequency_cm-1": 371, "symmetry": "Au", "relative_intensity": 36, "raman_active": false, "kinetic_energy": "F 90%"}, {"frequency_cm-1": 373, "symmetry": "Ag", "relative_intensity": null, "raman_active": true, "kinetic_energy": "F 99%"}, {"frequency_cm-1": 436, "symmetry": "Au", "relative_intensity": 71, "raman_active": false, "kinetic_energy": "F 61%, Cr 39%", "motion": "stretches Cr–F"}, {"frequency_cm-1": 467, "symmetry": "Au", "relative_intensity": 100, "raman_active": false, "kinetic_energy": "F 65%, Cr 35%", "motion": "stretches Cr–F"}, {"frequency_cm-1": 477, "symmetry": "Ag", "relative_intensity": null, "raman_active": true, "kinetic_energy": "F 98%", "motion": "stretches Cr–F"}]}, "structure": {"cell": {"a": 4.71, "b": 5.232, "c": 6.031, "alpha": 70.01, "beta": 84.27, "gamma": 91.94}, "sites": [["Cr", "1a", 0, 0, 0], ["Sn", "2i", 0.334, 0.3601, 0.3089], ["F", "2i", -0.0705, 0.3056, 0.7147], ["F", "2i", -0.0539, 0.2236, 0.2103], ["F", "2i", 0.5567, 0.721, 0.0278]], "relaxed_in": "r²SCAN+U+rVV10 (U = 1 eV on Cr)", "starting_structure": "a calculated one from the Alexandria database"}, "ground_state": {"method": "r²SCAN+U+rVV10", "program": "dft", "energy_above_hull_meV_per_atom": 76, "magnetic_order": "antiferromagnetic", "kind_of_order_is_decided_in_this_method": false}, "notes_on_the_results": {"notes": ["The Born charges, as means over directions and each element's atoms, are 2.37 for Cr, 2.94 for Sn and −1.37 for F. A line's dipole needn't follow from the mean Born charges, since their principal values run from 1.60 to 2.87 for Cr and from −2.34 to −0.61 for F.", "The remaining notes are on the crystal's structure and ground state.", "The crystal's relaxation moved far from the starting structure.", "The magnetic order is undecided, since the lowest states are too close to rank with confidence.", "The gap depends on the order: in r²SCAN+U+rVV10 and on the same k-points, another state, with a net moment of 4.0 μB per formula unit, has a gap that is 0.10 eV narrower."]}, "run_times": {"this_property": ["r²SCAN+U+rVV10 finite-difference Γ-point phonons with their ground state (18 atoms, 75 k-points, spin-polarised): 6.5 min on 16 vCPUs (AMD EPYC).", "r²SCAN+U+rVV10 single point with Berry-phase polarisation, 28 runs (18 atoms, 90 k-points, spin-polarised): 14 to 54 s each on 16 vCPUs, summing to 14 min.", "HSE06 single point (18 atoms, 18 k-points, spin-polarised): 3.8 min on 16 vCPUs (AMD EPYC).", "HSE06 DFPT permittivity and Born charges with their ground state (18 atoms, 18 k-points, further k-points of its own for the field's response, spin-polarised): 4.0 min on 32 vCPUs (Intel Xeon).", "Together these used 8.6 vCPU-hours."]}}